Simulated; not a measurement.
{"formula": "Nb4V2Si5", "space_group": "Ibam", "property": "relaxed structure and formation energy", "method": {"name": "r²SCAN", "program": "dft", "known_error": "On alloys and other crystals with few anions or none in our tests, it missed measured formation enthalpies by 0.05 eV per atom and volumes by 1.5% on average. Its competing phases and elements may have used one too. Put on one zero, their energies agreed within 0.13 meV per atom in nine of ten, but about one magnetic run in fifty ended in another state."}, "notes": ["A learned potential took the relaxation's first steps, and DFT finished it. No distortion of lower symmetry was looked for, except any that an order of spins or orbitals brings, so the crystal may be unstable against one.", "The hull is built from a list of measured and predicted phases of these elements, in the same method. Most of those were relaxed by a learned potential and then loosely by DFT, which in a few left the potential's cell as it was.", "In our tests the cohesive energies of 22 transition metals missed by 0.4 eV per atom on average, and a compound carries its elements' errors in proportion.", "The states at the Fermi level are averaged over about 0.1 eV.", "A label such as Nb1 counts that element's sites, in the structure's order.", "The formation energy is relative to bcc Nb, bcc V and diamond Si.", "Our list of phases has no other structure of this formula, so none was compared."], "values": {"formation_energy_eV_per_atom": -0.678, "energy_above_hull_meV_per_atom": 0, "cohesive_energy_eV_per_atom": 5.99, "band_gap_eV": 0.0, "states_at_fermi_level_per_eV_per_atom": 0.56, "unenhanced_sommerfeld_coefficient_mJ_per_K2_per_mol_of_atoms": 1.33, "density_g_per_cm3": 6.35, "volume_Å3_per_atom": 14.6, "magnetic_order": "none", "dimensions_of_bonding": 3, "is_polar": false, "nearest_neighbours_Å": {"V–Si": 2.47, "Si–Si": 2.49, "Nb–Si": 2.5}, "neighbours": {"Nb1": "7 Si at 2.68 to 2.86 Å, 5 Nb (2 at 3.02, 2 at 3.07 and 1 at 3.18 Å) and 4 V (2 at 3.12 and 2 at 3.37 Å)", "Nb2": "7 Si at 2.50 to 2.80 Å, 5 Nb (2 at 3.02, 1 at 3.18 and 2 at 3.26 Å) and 2 V at 3.10 Å", "V": "6 Si (2 at 2.47, 2 at 2.53 and 2 at 2.66 Å), 2 V at 2.49 Å and 6 Nb (2 at 3.10, 2 at 3.12 and 2 at 3.37 Å)", "Si1": "2 Si at 2.49 Å and 8 Nb (4 at 2.58 and 4 at 2.81 Å)", "Si2": "2 V at 2.47 Å, 5 Nb at 2.50 to 2.80 Å and 3 Si (1 at 2.56 and 2 at 2.81 Å)", "Si3": "4 V (2 at 2.53 and 2 at 2.66 Å), 5 Nb at 2.54 to 2.86 Å and 2 Si at 2.80 Å"}, "lowest_mixture_of_other_formulas": [{"formula": "Nb2V3Si4", "space_group": "P2_1/c", "share_of_atoms": 0.545, "formation_energy_eV_per_atom": -0.653, "structure_is_from": "Alexandria"}, {"formula": "Nb5Si3", "space_group": "I4/mcm", "share_of_atoms": 0.312, "formation_energy_eV_per_atom": -0.738, "structure_is_from": "the Materials Project"}, {"formula": "NbSi2", "space_group": "P6_422", "share_of_atoms": 0.143, "formation_energy_eV_per_atom": -0.535, "structure_is_from": "the Materials Project"}], "energy_above_that_mixture_meV_per_atom": -15}, "structure": {"cell": {"a": 7.859, "b": 16.395, "c": 4.986}, "sites": [["Nb", "8j", 0.1143, 0.1436, 0], ["Nb", "8j", 0.2453, 0.4359, 0], ["V", "8g", 0, 0.3088, 0.25], ["Si", "4a", 0, 0, 0.25], ["Si", "8j", 0.0831, 0.5671, 0], ["Si", "8j", 0.2055, 0.7826, 0]], "relaxed_in": "r²SCAN", "before_relaxation": {"source": "a calculated one from the Materials Project", "space_group": "Ibam", "cell": {"a": 7.876, "b": 16.423, "c": 5.001}, "sites": [["Nb", "8j", 0.1147, 0.144, 0], ["Nb", "8j", 0.2451, 0.4359, 0], ["V", "8g", 0, 0.3088, 0.25], ["Si", "4a", 0, 0, 0.25], ["Si", "8j", 0.083, 0.5672, 0], ["Si", "8j", 0.2053, 0.7826, 0]]}}, "notes_on_the_results": {"notes": ["The relaxed crystal is itself among the listed phases, one from the Materials Project, and the Materials Project or the COD lists a sample in its space group.", "No lower state came from starting with parallel or opposed spins."]}, "run_times": {"relaxation_and_ground_state": ["r²SCAN single point, 3 runs (22 atoms): from 14 s (120 k-points, light settings) to 28 s (36 k-points, spin-polarised) on 4 vCPUs (AMD EPYC), summing to 57 s.", "r²SCAN single point, 9 runs: from 10 s (22 atoms, 120 k-points, spin-polarised, light settings) to 48 s (44 atoms, 64 k-points, spin-polarised, light settings) on 16 vCPUs (AMD EPYC), summing to 3.3 min.", "r²SCAN relaxation (22 atoms, 135 k-points, 5 steps): 17 s on 16 vCPUs (AMD EPYC).", "r²SCAN single point with band energies (22 atoms, 135 k-points, bands at 136 k-points): 21 s on 16 vCPUs (AMD EPYC).", "Together these used 67 vCPU-minutes."]}}